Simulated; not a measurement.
{"subject": "Diffusion of one W adatom on Mo(110) with Ir in a quarter of its top layer", "series": ["Adatoms on Mo(110) with Ir in a quarter of its top layer, in which the adatom changes", "W adatoms on Mo(110), with a solute in a quarter of its top layer, in which the solute changes"], "substrate": "The cell has Ir₄Mo₆₀ and one adatom, in 10.89 × 10.89 Å at 109°, and is 22.2 Å high. It was cut from the bcc crystal (a = 3.143 Å in r²SCAN+rVV10), with close-packed rows along x, and its lowest 32 atoms are held. The added element's arrangement is a chosen model, p(2×2), and wasn't compared with others, such as mixed, clustered or misfitted ones. The clean slab was relaxed in each semilocal method, also from one random shake, which found nothing lower by over 0.02 eV. No other reconstruction was tried, whatever the real face does.", "method": {"r²SCAN+rVV10": "Plane-wave PAW in the DFT code, with a cutoff of 570 eV (the middle of a smooth one), 3 × 3 k-points centred on Γ, Gaussian smearing of 0.15 eV extrapolated to zero, and a dipole correction. Sites and saddles were run without spin, unless a test of each found a lower magnetic state. Each site and saddle is converged to 0.03 eV/Å on DFT's own forces, and each saddle's DFT curvature along its path is negative or nearly zero, unless a doubt says otherwise. Forces had an SCF tolerance of 1e-6 eV an atom, which is looser than the default. Each energy had the default, and the program's search for lower electronic states.", "PBEsol": "Converged in the same way at its own lattice constant (-0.4%), with a cutoff of 420 eV. Its points began at r²SCAN+rVV10's, and it had no search of its own for other sites or paths.", "RPBE": "Converged in the same way at its own lattice constant (+1.0%), with a cutoff of 420 eV. Its points began at r²SCAN+rVV10's, and it had no search of its own for other sites or paths.", "search": "The learned potential PET-MAD-S v1.6.0 and then PET-OMAD-S v1.0.0, corrected to this case's 31 r²SCAN+rVV10 points, proposed the structures. From 14 unlike places it found 2 sites and traced 5 paths between sites, and 6 exchanges with one surface atom, of which DFT followed the lowest if it came within about 0.6 eV of the hops. Every energy here is DFT's, but which sites a saddle joins, and the stability of each point in other directions, rest on that corrected potential.", "left_out": "The energies have no zero-point or thermal part, and no spin–orbit coupling. The cell is neutral, and the surface has no defects but those named."}, "known_errors": ["No measurement on a strained, capped, alloyed or partly covered metal was compared. Against 87 measured barriers on flat faces, mostly of metals, r²SCAN+rVV10's median error is 26% (0.08 eV), more often too high than too low, which misses our mark of 20%. Between cases that share an adatom or a substrate and differ by over 0.1 eV, it has the right order in 169 of 186 pairs, with a mean error of 47% of the mean difference. The measurements have errors too, and those of different laboratories sometimes differ severalfold. On the 67 that all three have, the median errors are 25% in r²SCAN+rVV10, 26% in PBEsol and 19% in RPBE.", "Against 26 measured adsorption energies of metal atoms, nearly all on metals, r²SCAN+rVV10's median error is 26% (0.53 eV; always guessing the measured median gives 15%), and it binds too strongly in 21. That misses our mark of 10%.", "A harder search from other starts, begun on another potential, was made for 24 random cases of this sort. It changed none of 31 barriers by over 0.03 eV, and 2 more had a value in only one of the searches. Rearranged structures are only met by chance, and it met one over 0.1 eV below the usual search's lowest in 1 of those cases. In one its lowest site was 1.6 eV (20%) higher.", "In 15 random cases on flat metals, two more layers with a finer k-mesh and more vacuum changed barriers by a mean of 0.01 eV (2% of their mean size) and at most 0.03 eV, and adsorption energies by a mean of 0.04 eV (1% or less of their mean size) and at most 0.14 eV. In 1 case the larger cell gave no barrier. In one more the two cells' lowest sites were unlike structures, 2.8 eV apart.", "In 11 random cases on flat metals, a wider cell changed barriers by a mean of 0.01 eV (3% of their mean size) and at most 0.07 eV, and adsorption energies by a mean of 0.04 eV (1% of their mean size) and at most 0.11 eV. In one more the two cells' lowest sites were unlike structures, 1.1 eV apart."], "meanings": "An adsorption energy is from the clean slab and the free atom, and is negative where the atom binds. A barrier for hopping is the highest saddle on the lowest route that was found from the adatom's lowest site to a copy of it, less that site's energy. A structure counts as rearranged, and not as a site, if an atom of the slab has left its place, or if the adatom lies over 2 Å below where it would touch the slab from above (by covalent radii). In an exchange the adatom takes a surface atom's place, and that atom becomes the adatom. Its barrier also counts from the lowest site.", "energies_eV": {"barrier for hopping, in the easiest direction": {"r²SCAN+rVV10": 1.384, "PBEsol": 1.373, "RPBE": 1.266}, "barrier for exchange with a surface atom": {"r²SCAN+rVV10": 1.784, "PBEsol": 1.659, "RPBE": 1.536}, "adsorption energy": {"r²SCAN+rVV10": -6.861, "PBEsol": -7.721, "RPBE": -6.395}, "energy after an exchange, from the adatom's lowest site": {"r²SCAN+rVV10": -0.948}}, "agreement_between_methods": ["The barrier for hopping spans 0.118 eV among these 3 methods, or 9% of their mean size.", "The adsorption energy spans 1.326 eV among these 3 methods, or 19% of their mean size.", "Of the easiest hop and exchange, the easiest hop is lower in r²SCAN+rVV10, PBEsol and RPBE.", "They agree on the sign of each energy that more than one of them gives."], "rates_per_second": {"about": "At 25, 100, 250 and 400 °C, for crossing one copy of that saddle from the site that its barrier counts from, by transition-state theory with no tunnelling or recrossing. Every method takes r²SCAN+rVV10's prefactors, which treat the adatom alone, on a held slab, as a quantum harmonic oscillator. The prefactors haven't been checked against measurements, and an error of 0.1 eV in a barrier changes a rate 49-fold at 25 °C and 5.6-fold at 400 °C.", "hopping, in the easiest direction": {"prefactor": "2.6e12, 2.6e12, 2.6e12, 2.6e12 (from vibrations of 2.4, 3.6 and 5.1 THz at the site, and 3.1 and 5.5 THz across the saddle)", "r²SCAN+rVV10": "1.1e-11, 5.4e-7, 1.2e-1, 1.1e2", "PBEsol": "1.6e-11, 7.5e-7, 1.6e-1, 1.4e2", "RPBE": "1.1e-9, 2.1e-5, 1.7e0, 8.7e2", "fastest_over_slowest": "99, 39, 14, 7.6"}, "exchange with a surface atom": {"prefactor": "2.6e12, 2.6e12, 2.6e12, 2.6e12 (assumed to be that for hopping in the easiest direction, so these rates may be tenfold off or more)", "r²SCAN+rVV10": "1.8e-18, 2.1e-12, 1.7e-5, 1.2e-1", "PBEsol": "2.4e-16, 1.0e-10, 2.7e-4, 1.0e0", "RPBE": "2.9e-14, 4.7e-9, 4.2e-3, 8.3e0", "fastest_over_slowest": "1.6e4, 2.2e3, 2.4e2, 72"}}, "routes_in_r²SCAN+rVV10": {"barrier for hopping, in the easiest direction": "Routes of this height span the whole plane. On the corrected potential one of them has 2 moves, of 2.3 and 3.1 Å, and advances by (5.4, 0.0) Å.", "barrier for exchange with a surface atom": "On the corrected potential the Ir atom that is pushed out ends 3.1 Å from where the adatom was."}, "sites_and_saddles_in_r²SCAN+rVV10": {"lowest site": {"place": "a long bridge (the lattice's own site)", "nearest_neighbours_A": "1 Ir at 2.41, 1 Mo at 2.45, 2 Mo at 2.59", "height_over_the_clean_slab's_outermost_atom_A": 1.53, "most_displaced_atom_of_the_slab": "Ir, by 0.34 Å", "adatom's_Bader_charge_e": 0.07, "adatom's_Hirshfeld_moment_muB": 0.0, "change_in_the_work_function_eV": -0.38, "atoms_around_the_adatom_A": "W 0.00 0.00 0.00; Ir -1.07 -1.51 -1.54; Mo 1.08 1.53 -1.58; Mo 1.83 -1.11 -1.47; Mo -1.65 1.35 -1.47; Mo 0.03 0.04 -3.68; Mo 0.08 -3.83 -1.53; Mo -3.64 -1.20 -1.53"}, "saddle of the hop": {"energy_over_the_lowest_site_eV": 1.384, "place": "a short bridge", "nearest_neighbours_A": "1 Mo at 2.31, 1 Mo at 2.37", "height_over_the_clean_slab's_outermost_atom_A": 1.75, "most_displaced_atom_of_the_slab": "Mo, by 0.27 Å", "adatom's_Bader_charge_e": -0.04, "adatom's_Hirshfeld_moment_muB": 0.0, "change_in_the_work_function_eV": -0.35, "adatom's_rough_share_of_the_motion_along_the_path": 0.85, "atoms_around_the_adatom_A": "W 0.00 0.00 0.00; Mo -1.49 0.00 -1.76; Mo 1.48 -0.01 -1.84; Mo 0.36 2.37 -1.58; Ir -0.36 -2.51 -1.80; Mo 2.29 -2.57 -1.70; Ir -2.33 2.67 -1.88; Mo -0.46 1.30 -3.90"}, "saddle of the exchange": {"energy_over_the_lowest_site_eV": 1.784, "nearest_neighbours_A": "1 Ir at 2.41, 3 Mo at 2.46", "height_over_the_clean_slab's_outermost_atom_A": 0.88, "most_displaced_atom_of_the_slab": "Ir, by 1.59 Å, with its neighbours 1 W at 2.41, 1 Mo at 2.49, 2 Mo at 2.50 Å", "adatom's_Bader_charge_e": -0.01, "adatom's_Hirshfeld_moment_muB": 0.0, "change_in_the_work_function_eV": 0.15, "adatom's_rough_share_of_the_motion_along_the_path": 0.49, "atoms_around_the_adatom_A": "W 0.00 0.00 0.00; Ir 1.39 1.97 0.04; Mo -1.31 -1.84 -0.97; Mo 1.65 -1.59 -0.90; Mo -2.05 1.03 -0.90; Mo -0.20 -0.27 -2.97; Mo 3.49 0.99 -0.91; Mo -0.23 3.62 -0.91; Mo 2.49 -0.25 -3.05; Mo -1.07 2.27 -3.05; Mo 1.61 2.28 -2.99"}, "end of the exchange": {"energy_over_the_lowest_site_eV": -0.948, "nearest_neighbours_A": "1 Ir at 2.44, 2 Mo at 2.65, 1 Mo at 2.66, 2 Mo at 2.73, 1 Mo at 2.75", "height_over_the_clean_slab's_outermost_atom_A": 0.02, "most_displaced_atom_of_the_slab": "Ir, by 2.46 Å, with its neighbours 1 W at 2.44, 1 Mo at 2.45, 1 Mo at 2.72, 1 Mo at 2.74 Å", "place": "in the place of the atom that it pushed out", "adatom's_Bader_charge_e": 0.08, "adatom's_Hirshfeld_moment_muB": 0.0, "change_in_the_work_function_eV": -0.14, "atoms_around_the_adatom_A": "W 0.00 0.00 0.00; Ir 1.01 1.41 1.71; Mo -2.65 0.06 -0.04; Mo 0.94 -2.48 -0.04; Mo -0.85 -1.21 -2.22; Mo -0.79 2.61 0.04; Mo 2.73 0.12 0.04; Mo 0.98 1.38 -2.17; Mo -1.78 -2.51 -0.10; Mo -1.72 1.36 -2.17; Mo 1.86 -1.17 -2.17; Mo 2.00 2.83 -0.03"}, "other site 1": {"energy_over_the_lowest_site_eV": 0.272, "place": "0.3 Å from a threefold site", "nearest_neighbours_A": "2 Mo at 2.36, 1 Ir at 2.56", "height_over_the_clean_slab's_outermost_atom_A": 1.74, "most_displaced_atom_of_the_slab": "Ir, by 0.19 Å", "adatom's_Bader_charge_e": 0.07, "adatom's_Hirshfeld_moment_muB": 0.0, "change_in_the_work_function_eV": -0.4, "atoms_around_the_adatom_A": "W 0.00 0.00 0.00; Mo -0.51 -1.56 -1.70; Mo 1.30 1.00 -1.71; Ir -1.55 1.09 -1.73; Mo 2.19 -1.55 -1.74; Mo 0.35 -0.25 -3.91; Mo 0.37 3.62 -1.82; Mo -3.29 -1.55 -1.81"}}, "clean_surface": {"work_function_eV": {"r²SCAN+rVV10": 4.73, "PBEsol": 4.71, "RPBE": 4.44}, "top_layer's_d_band_centre_from_the_Fermi_level_eV": {"r²SCAN+rVV10": {"Ir": -2.23, "Mo": -0.3}}}, "free_atom": {"moment_muB": {"r²SCAN+rVV10": 6.0, "PBEsol": 6.0, "RPBE": 6.0}, "note": "Each is that method's lowest state, while the real atom has 4 unpaired electrons (by ASE's table)."}, "run_times": ["r²SCAN+rVV10 relaxation of a bulk metal in the DFT code (1 atoms): 9 s on 8 vCPUs (AMD EPYC).", "r²SCAN+rVV10 relaxation of a clean slab (64 atoms): 574 s on 16 vCPUs (AMD EPYC).", "search for sites and paths on the learned potential PET-MAD-S v1.6.0 (65 atoms): 183 s on 8 vCPUs (Intel Xeon).", "r²SCAN+rVV10 single points that steer the search in the DFT code, 7 runs (65 atoms): 12 to 21 s each on one H100.", "search for sites and paths on the learned potential PET-OMAD-S v1.0.0, corrected to the DFT points so far, 3 runs (65 atoms): 130 to 351 s each on 8 vCPUs (AMD EPYC, Intel Xeon).", "r²SCAN+rVV10 points that settle a minimum, and its search for lower states, in the DFT code, 3 runs (65 atoms): 44 to 64 s each on one H100.", "r²SCAN+rVV10 points that settle a saddle, and its search for lower states, in the DFT code, 2 runs (65 atoms): 50 to 75 s each on one H100.", "r²SCAN+rVV10 single point of a clean slab, with the search for lower states, in the DFT code (64 atoms): 1,378 s on 16 vCPUs (Intel Xeon).", "r²SCAN+rVV10 states of a free atom in the DFT code (1 atoms): 43 s on 8 vCPUs (AMD EPYC).", "r²SCAN+rVV10 single points for the adatom's vibrations in the DFT code, 2 runs (65 atoms): 28 to 29 s each on one H100.", "PBEsol relaxation of a bulk metal in the DFT code (1 atoms): 7 s on 8 vCPUs (AMD EPYC).", "PBEsol relaxation of a clean slab, 2 runs (64 atoms): 46 to 212 s each on 16 vCPUs (AMD EPYC).", "PBEsol single point of a clean slab, with the search for lower states, in the DFT code (64 atoms): 248 s on 16 vCPUs (Intel Xeon).", "PBEsol states of a free atom in the DFT code (1 atoms): 13 s on 8 vCPUs (AMD EPYC).", "PBEsol points that settle a minimum, and its search for lower states, in the DFT code, 2 runs (65 atoms): 25 to 36 s each on one H100.", "PBEsol points that settle a saddle, and its search for lower states, in the DFT code, 2 runs (65 atoms): 41 to 44 s each on one H100.", "RPBE relaxation of a bulk metal in the DFT code (1 atoms): 7 s on 8 vCPUs (AMD EPYC).", "RPBE relaxation of a clean slab, 2 runs (64 atoms): 26 to 262 s each on 16 vCPUs (AMD EPYC).", "RPBE single point of a clean slab, with the search for lower states, in the DFT code (64 atoms): 387 s on 16 vCPUs (AMD EPYC).", "RPBE states of a free atom in the DFT code (1 atoms): 13 s on 8 vCPUs (AMD EPYC).", "RPBE points that settle a minimum, and its search for lower states, in the DFT code, 2 runs (65 atoms): 37 to 52 s each on one H100.", "RPBE points that settle a saddle, and its search for lower states, in the DFT code, 2 runs (65 atoms): 36 to 38 s each on one H100."]}